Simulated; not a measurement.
{"formula": "BiMnFeCmO6", "space_group": "P2_1", "property": "magnetic ground state among collinear orders", "method": {"name": "r²SCAN+U (U = 1.7 eV on Mn and 2.5 eV on Fe)", "program": "dft", "known_error": "On oxides and halides with a U in our tests, it told rightly whether a magnet has a net moment or is an antiferromagnet in 158 of 184, missed measured ordered moments by 0.3 μB on average, and gave an order to 10 of 11 that really have none."}, "notes": ["The moments are spins alone, and a site's is that within a sphere whose radius is about 0.4 of its atom's shortest bond.", "The values with spin–orbit coupling rest on a further run, with no atom moved and the spins started along c. All the others leave it out.", "Nearly all the compounds of Cm from which the hull is built are copies of like elements' compounds, so a missing competing phase is likelier than usual.", "In our tests on oxides, the gap in r²SCAN with a U missed measured ones by 0.5 eV on average, and was about as often too wide as too narrow."], "caution": "Some of these results are doubtful; see the notes after them.", "structure": {"cell": {"a": 5.345, "b": 5.657, "c": 7.792, "beta": 89.55}, "sites": [["Bi", "2a", 0.2395, 0, -0.0045], ["Mn", "2a", 0.2513, 0.4509, 0.2534], ["Fe", "2a", 0.2497, 0.4512, 0.7507], ["Cm", "2a", 0.2659, 0.8919, 0.4988], ["O", "2a", 0.0479, 0.7655, 0.7868], ["O", "2a", 0.0678, 0.7375, 0.2045], ["O", "2a", 0.1596, 0.4807, 0.4888], ["O", "2a", 0.3464, 0.4193, 0.0141], ["O", "2a", 0.442, 0.1717, 0.3048], ["O", "2a", 0.4571, 0.1443, 0.7049]], "relaxed_in": "r²SCAN+U (U = 1.7 eV on Mn and 2.5 eV on Fe)", "starting_structure": "a guess, made by putting other elements into another crystal's structure, with its cell estimated from like compounds, by learned potentials and a fit to DFT's volumes"}, "values": {"magnetic_order": "ferrimagnetic", "kind_of_order_is_decided_in_this_method": true, "net_moment_μB_per_formula_unit": 0.0, "site_moments_μB": {"Mn": 2.77, "Fe": 3.38, "Cm": -6.38}, "with_spin_orbit": {"sizes_of_spin_moments_μB": {"Mn": 2.77, "Fe": 3.38, "Cm": 6.19}, "net_spin_moment_μB_per_formula_unit": 0.16}, "without_it_on_the_same_k_points": {"sizes_of_spin_moments_μB": {"Mn": 2.77, "Fe": 3.38, "Cm": 6.38}, "net_spin_moment_μB_per_formula_unit": 0.0}, "list_of_orders": [{"order": "the ground state's order (spins opposed in all of the Cm–Mn pairs at 3.16 Å, all of the Cm–Fe pairs at 3.19 Å, none of the Fe–Mn pairs at 3.89 Å and none at 3.92 Å)", "energy_meV_per_magnetic_atom": -9.2}, {"order": "spins opposed in half of the Cm–Mn pairs at 3.16 Å, half of the Cm–Fe pairs at 3.19 Å, none of the Fe–Mn pairs at 3.89 Å and none at 3.92 Å", "energy_meV_per_magnetic_atom": -7.0}, {"order": "spins opposed in all of the Cm–Mn pairs at 3.16 Å, all of the Cm–Fe pairs at 3.19 Å, none of the Fe–Mn pairs at 3.89 Å and all at 3.92 Å", "energy_meV_per_magnetic_atom": -6.1}, {"order": "parallel spins", "energy_meV_per_magnetic_atom": 0}, {"order": "spins opposed in half of the Cm–Mn pairs at 3.16 Å, half of the Cm–Fe pairs at 3.19 Å, all of the Fe–Mn pairs at 3.89 Å and all at 3.92 Å", "energy_meV_per_magnetic_atom": 35}, {"order": "Fe opposed to Mn and Cm (spins opposed in none of the Cm–Mn pairs at 3.16 Å, all of the Cm–Fe pairs at 3.19 Å, all of the Fe–Mn pairs at 3.89 Å and all at 3.92 Å)", "energy_meV_per_magnetic_atom": 37}, {"order": "Fe and Cm opposed to Mn (spins opposed in all of the Cm–Mn pairs at 3.16 Å, none of the Cm–Fe pairs at 3.19 Å, all of the Fe–Mn pairs at 3.89 Å and all at 3.92 Å)", "energy_meV_per_magnetic_atom": 38}]}, "ground_state": {"method": "r²SCAN+U", "program": "dft", "energy_above_hull_meV_per_atom": 69}, "notes_on_the_results": {"notes": ["By their coarse meshes of k-points, the list's energies can be several meV off.", "Spins are opposed in all of the Cm–Mn pairs at 3.14 Å and in all of the Cm–Fe pairs at 3.17 Å. The pairs that O bridges at over 140° are Fe–O–Mn at 3.89 Å (149 to 150°) and 3.92 Å (149°), all parallel.", "This is the lowest state found from 44 collinear starts. The list's distances and energies, per Mn or Fe or Cm atom, are from rougher runs with fewer k-points, on the structure relaxed from parallel spins. With the two compared states relaxed and with the full k-points, this state lies 10.5 meV per Mn or Fe or Cm atom below parallel spins. The list leaves out further states, from −1.5 up.", "The electrons with a U may settle in several states, and this is the lowest that a search found in this cell."]}}